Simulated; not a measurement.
{"formula": "Ca3NbPd12", "space_group": "P4/mmm", "property": "Bader charges", "method": {"name": "r²SCAN, with Bader's analysis of the density", "program": "our DFT code", "known_error": "In our tests on over 100 crystals, our DFT code's and VASP's mean charges of an element differed by 0.01 e in the median, and by about 0.3 e at most, in perchlorates, where our DFT code's match a calculation with all the electrons."}, "notes": ["Sites are numbered by element in the order of the structure's list, and are given only where an element's atoms differ by 0.05 e or more.", "A Bader charge is not an oxidation state: in a salt it's usually smaller, and in an alloy it also counts how the atoms share the space.", "Our own script averages the atoms' charges, and gives any maximum of the density on a bond between two like atoms of a non-metal or metalloid to those atoms.", "Electrons between the atoms, as in an electride, count as an atom's unless the density has a maximum there."], "values": {"mean_charges_e": {"Ca": 1.33, "Nb": 1.54, "Pd": -0.46}, "charges_of_unlike_sites_e": {"Pd1": -0.49, "Pd2": -0.4, "Pd3": -0.51, "Pd4": -0.45, "Pd5": -0.46}, "mean_basin_volumes_Å3": {"Ca": 11.3, "Nb": 12.7, "Pd": 18.2}}, "structure": {"cell": {"a": 4.022, "c": 16.429}, "sites": [["Ca", "1a", 0, 0, 0], ["Ca", "2g", 0, 0, 0.2535], ["Nb", "1b", 0, 0, 0.5], ["Pd", "1c", 0.5, 0.5, 0], ["Pd", "1d", 0.5, 0.5, 0.5], ["Pd", "2h", 0.5, 0.5, 0.2578], ["Pd", "4i", 0, 0.5, 0.1285], ["Pd", "4i", 0, 0.5, 0.3873]], "relaxed_in": "r²SCAN", "starting_structure": "a calculated one from the Alexandria database"}, "ground_state": {"method": "r²SCAN", "program": "our DFT code", "energy_above_hull_meV_per_atom": 34, "magnetic_order": "none"}, "run_times": {"this_property": ["Our DFT code, r²SCAN single point with Bader charges (16 atoms, 864 k-points): 21 s on 16 vCPUs (AMD EPYC)."]}}